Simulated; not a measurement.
{"molecule": "Zr(MeCp)(OMe)", "what": "The cross section and rate for the ionisation of methoxo(methylcyclopentadienyl)zirconium by electrons, with its polarisability, in the gas", "formula": "C7H10OZr", "ligands": {"MeCp": "methylcyclopentadienyl", "OMe": "methoxo"}, "about": "Each species is calculated as one molecule in vacuum, in its lowest form found. Molecules are chosen to fill series, and some have never been made.", "series": ["The ions of Zr(OMe)X, in the gas", "The ions of Zr(MeCp)X, in the gas", "The ions of Zr(MeCp)ₙ(OMe), in the gas", "The ions of Zr(MeCp)₂₋ₙ(OMe)ₙ, in the gas"], "method": {"structure": "The lowest form found of the neutral, a triplet, from starts that the learned potential OrbMol-v2 proposed. It was relaxed in ωB97X-D3(BJ), in PySCF.", "cross_section": "The binary-encounter-Bethe (BEB) model of Kim and Rudd (Phys. Rev. A 50, 3954), a formula with no fitted constant, on the binding and kinetic energies of Hartree–Fock orbitals from PySCF 2.15.1. Those are in def2-TZVP. The level with the largest share (100%) of the orbital that ωB97X-D3(BJ)'s ion lacks is moved to ωB97M-V's vertical ionisation energy, as is any that lies above that, and the others keep Hartree–Fock's energies, which are often too deep. The rates depend strongly on those levels, so they're rougher than the peak. It's the total over all the ions that a collision gives, but leaves out excitation followed by autoionisation. Orbitals of like energies are listed together. Atoms beyond Ne have that basis uncontracted, and SBKJC core potentials, after Huo and Kim (Chem. Phys. Lett. 319, 576). Ionisation from those cores is left out.", "on_G₀W₀'s_levels": "The same sum, on ωB97X-D3(BJ)'s orbitals in that basis, with their binding energies from PySCF's G₀W₀ (density-fitted, by analytic continuation), and with no level moved. Each estimates a band of the photoelectron spectrum, without spin–orbit coupling, though beyond about 20 eV a real band often breaks up into satellites. Levels that DFT puts deeper than 40 eV only keep DFT's energies, and are marked so. A level's make-up is Löwdin's, in the free atoms' orbitals. Each spin has levels of its own, which only roughly stand for the ion's multiplets.", "dipole_and_polarisability": "ωB97M-V without its VV10 term, in PySCF, with all electrons in x2c-TZVPPall and diffuse functions. The polarisability is the electronic part alone, from the dipole in small static fields."}, "checks_against_measurements": ["On 1 measured peak cross section of a transition metal's compound, BEB on Hartree–Fock's levels is off by 0.30 Å² (2.0%), but that is too few to judge. BEB on G₀W₀'s levels is off by 9.7%.", "The rates, and the cross sections away from the peak, aren't checked.", "On 23 measured first photoelectron bands of transition metals' compounds (mostly closed shells), G₀W₀ is off by a mean of 0.25 eV (2.6%) and at most 0.7 eV, which passes the limit of 5% that was set beforehand. Their deeper levels aren't checked.", "On 16 measured polarisabilities (of hydrides, halides, three metallocenes and OsO4), ωB97M-V is off by a mean of 0.31 Å³ (3.6%), which passes the limit of 6% that was set beforehand, as do its trends. It had no case like this one, so this counts as unchecked."], "vertical_ionisation_energy_eV": {"ωB97M-V": 5.51, "PBE0-D3(BJ)": 5.65, "r²SCAN-D4": 5.77, "B2GP-PLYP-D3(BJ)": 5.63, "CCSD(T)": 5.73}, "Hartree–Fock_orbitals_[binding_eV,kinetic_eV,electrons]": [[5.9, 19.9, 1, "moved to the ionisation energy"], [7.6, 36.1, 1], [8.9, 31.1, 2], [9.1, 30.1, 2], [11.5, 49.0, 4], [13.7, 35.4, 2], [13.8, 29.9, 2], [14.1, 38.5, 2], [14.9, 34.7, 4], [15.7, 34.2, 2], [15.8, 28.6, 2], [16.1, 33.6, 4], [16.3, 41.5, 2], [18.5, 30.8, 2], [19.7, 33.0, 2], [20.4, 35.0, 2], [23.9, 43.7, 2], [24.6, 39.2, 2], [26.2, 41.0, 2], [27.7, 38.0, 2], [31.8, 40.0, 2], [34.5, 68.2, 2], [38.6, 41.6, 2], [40.6, 40.7, 3], [41.4, 40.8, 1], [66.4, 27.7, 1], [67.9, 27.4, 1], [305.8, 435.9, 14], [558.1, 794.4, 2]], "BEB_cross_section_Å²": {"8 eV": 0.957, "10 eV": 2.12, "12 eV": 3.54, "15 eV": 5.79, "20 eV": 10.3, "30 eV": 16.9, "50 eV": 22.1, "70 eV": 23.2, "100 eV": 22.4, "200 eV": 17.7, "500 eV": 10.4, "1000 eV": 6.3}, "its_peak": {"eV": 72, "Å²": 23.2}, "BEB_rate_coefficient_for_Maxwellian_electrons_m³_per_s": {"kT = 2 eV": {"value": 2.7e-15, "with_the_methods'_highest_and_lowest_ionisation_energies": [2.4e-15, 2.7e-15]}, "kT = 3 eV": {"value": 1.1e-14, "with_the_methods'_highest_and_lowest_ionisation_energies": [1.1e-14, 1.1e-14]}, "kT = 5 eV": {"value": 4.7e-14, "with_the_methods'_highest_and_lowest_ionisation_energies": [4.5e-14, 4.7e-14]}, "kT = 10 eV": {"value": 1.9e-13, "with_the_methods'_highest_and_lowest_ionisation_energies": [1.8e-13, 1.9e-13]}}, "on_G₀W₀'s_levels": {"G₀W₀_levels_[binding_eV,kinetic_eV,electrons,make-up]": [[5.7, 21.5, 1, "51% Zr 5s, 45% Zr 4d"], [6.1, 35.6, 1, "90% Zr 4d"], [8.7, 34.6, 2, "79% C 2p"], [8.8, 34.4, 2, "80% C 2p"], [10.3, 49.2, 4, "57% O 2p"], [12.6, 36.3, 5, "79% C 2p"], [12.7, 32.5, 1, "78% C 2p"], [13.5, 35.5, 4, "73% C 2p, 24% H 1s"], [14.5, 37.9, 2, "48% C 2p, 22% O 2p"], [14.6, 29.0, 2, "61% C 2p, 33% H 1s"], [14.9, 32.5, 4, "48% C 2p, 24% H 1s"], [14.9, 39.3, 2, "50% C 2p, 28% O 2p"], [16.7, 32.6, 2, "62% C 2p, 21% H 1s"], [17.6, 32.5, 2, "52% C 2p, 25% H 1s"], [18.0, 35.6, 2, "52% C 2p, 23% C 2s"], [21.3, 40.2, 2, "46% C 2s, 29% C 2p"], [21.4, 45.7, 2, "36% C 2s, 32% H 1s"], [22.3, 41.7, 2, "54% C 2s, 30% C 2p"], [23.8, 38.6, 2, "56% C 2s, 23% C 2p"], [26.7, 40.4, 2, "63% C 2s, 22% C 2p"], [29.4, 69.6, 2, "59% O 2s"], [35.0, 40.8, 3, "95% Zr 4p"], [36.0, 40.4, 3, "96% Zr 4p"], [59.4, 27.7, 2, "97% Zr 4s", "DFT's"], [279.8, 435.5, 14, "99% C 1s", "DFT's"], [522.1, 793.8, 2, "100% O 1s", "DFT's"]], "BEB_cross_section_Å²": {"8 eV": 1.14, "10 eV": 2.48, "12 eV": 4.18, "15 eV": 7.1, "20 eV": 12.6, "30 eV": 20.0, "50 eV": 25.7, "70 eV": 26.6, "100 eV": 25.6, "200 eV": 20.0, "500 eV": 11.6, "1000 eV": 7.04}, "its_peak": {"eV": 69, "Å²": 26.6}, "BEB_rate_coefficient_for_Maxwellian_electrons_m³_per_s": {"kT = 2 eV": 3.1e-15, "kT = 3 eV": 1.4e-14, "kT = 5 eV": 5.7e-14, "kT = 10 eV": 2.2e-13}, "agreement": "Its first level, at 5.69 eV, is 3% above ωB97M-V's vertical ionisation energy. Its peak is 15% above that on Hartree–Fock's levels, and its rate at kT = 3 eV is 19% above theirs."}, "in_ωB97M-V": {"dipole_moment_D": 0.45, "mean_polarisability_Å³": 21.9}, "atoms_in_ωB97X-D3(BJ)_Å": "Zr 0.000 0.000 0.000; C -2.356 -0.041 -0.853; C -1.969 1.318 -0.965; C -2.599 2.482 -0.251; C -0.894 1.383 -1.887; C -0.624 0.066 -2.364; C -1.534 -0.821 -1.719; H -3.166 -0.416 -0.226; H -1.870 3.288 -0.076; H -3.015 2.179 0.722; H -3.423 2.902 -0.851; H -0.384 2.296 -2.197; H 0.110 -0.203 -3.124; H -1.626 -1.893 -1.897; C 2.393 -0.887 2.153; O 1.386 -0.497 1.269; H 1.966 -1.193 3.125; H 2.965 -1.741 1.747; H 3.100 -0.058 2.335", "run_times": ["ωB97X-D3(BJ) relaxations of a neutral species, with its vibrations, and its single points in four functionals and with spin–orbit coupling, and its ions at that structure, its Hartree–Fock orbitals and its dipole in small fields, in PySCF (19 atoms): 3,881 s on 8 vCPUs (AMD EPYC).", "ωB97X-D3(BJ) single points of a neutral and its cation, with the neutral's Hartree–Fock orbitals and G0W0 levels, in PySCF (19 atoms): 316 s on 8 vCPUs (Intel Xeon)."]}